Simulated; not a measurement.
{"material": "amorphous Al₀.₆Ca₀.₄O₀.₇₉N₀.₃₄ on Si", "family": "amorphous insulators on silicon, germanium and other cubic channels", "design": {"channel": "Si", "host": "Al", "guest": "Ca", "share": 0.4, "nitrogen": 0.3}, "what": "one periodic stack of amorphous Al₀.₆Ca₀.₄O₀.₇₉N₀.₃₄ and Si(001), with two interfaces", "formula": "Al39Ca26N27O60Si88", "method": "A stack is periodic, with two abrupt interfaces on Si(001), and has no native oxide, interlayer, hydrogen or fixed charge. The insulator has just enough extra anions to take the electrons of the faces' cut bonds. The insulator was melted and quenched between the faces by the learned potential PET-MAD, with every mass set to 25 u, under restraints that keep the channel whole, its back bonds free of anions, the anions apart and the film unpolarised. Then r²SCAN relaxed it for up to about eight steps at one k-point, with the channel's inner planes held, and lined up the two sides by the potentials at their atoms. The insulator's edges are medians over 6 cells of the glass alone, which PET-MAD quenched and r²SCAN relaxed. They are from PBE0 with 1/ε∞ of exact exchange, in one snapshot of PET-MAD's zero-point and 300 K vibrations. The channel's edges are HSE06's at r²SCAN's lattice, with the valence edge raised as spin–orbit coupling raises r²SCAN's. The code is our DFT code, but for the channel's lattice and spin–orbit shift and the glass's ε∞, which are VASP's.", "check_against_measurements": {"summary": "This method failed its check, against internal photoemission from one group on 12 channels and photoemission from seven groups on silicon. Between channels, a change in the insulator's conduction edge over the channel's valence edge was 0.68 eV off (root mean square), where 0.5 was allowed and predicting no change gives 0.70. A change of insulator was 0.69 eV off for electrons, against 0.64, and 0.87 for holes, against 0.92. Without silica, both were about twice as far off as predicting no change. Against internal photoemission, the conduction edges of insulators other than silica lay 0.5 eV too low on silicon, on average, and 0.5 eV too high on germanium. Barriers for holes were 0.7 eV too high on average, and Al₂O₃'s and HfO₂'s on silicon 0.9 to 2.3 eV too high. Nine of the alloy channels weren't compared, SiGe among them. The channel's gap, which the barrier for electrons subtracts, is unchecked, as are the density, the permittivity and the bonds.", "properties": {}}, "caveats": ["The potential feels no long-range field, and it sets where the ions near the interface end up, and so the interface's dipole. Melting eight pairs again in r²SCAN moved their mean barriers by up to 0.7 eV, and the standard errors leave that out.", "A stack has a gap if r²SCAN gives it over 0.3 eV at its one k-point. The others are averaged in, and the mean is unsound if they are the majority.", "By our own rule, a cell is partly crystallised if its cations' strongest Bragg peak is over half a perfect crystal's. Glassy ones have 0.15 to 0.4 of it, and some lie between.", "The hybrid's gaps of these glasses can miss those of real films by about 2 eV either way. Silica's is 9.9 eV against a measured 8.9 (Afanas'ev and Stesmans, 2000)."], "why_null": "On silicon, melts by this potential put the conduction edges of Al₂O₃, AlN and ZrO₂ 0.9 to 1.7 eV below those from internal photoemission, so such melts' barriers are left null where the cations are mostly Al or mostly Zr.", "against_photoemission": "This very pair wasn't compared. In the check's Al₂O₃ on Si, the insulator's conduction edge over the channel's valence edge is 1.37 eV below the median of 4 series of measurements (whose values span 0.6 eV), and the barrier for holes is 1.87 eV above the median of 6 series of measurements (whose values span 1.0 eV). Nitrogen moves the valence edge, and this design may miss by another amount.", "this_stack": {"electron_barrier_ev": null, "hole_barrier_ev": null, "r2scan_gap_at_one_k_point_ev": 0.704}, "mean_of_all_stacks": {"electron_barrier_ev": null, "hole_barrier_ev": null, "percent_with_a_gap": 60.0}, "partly_crystallised": false, "strongest_bragg_peak_of_the_cations": 0.221, "mean_atom_of_the_channel_faces": {"bonds_to_insulator_anions": 2.0, "bonds_to_insulator_cations": 0.312, "bonds_along_the_face": 0.0, "share_with_under_four_bonds": 0.0}, "largest_force_left_ev_angstrom": 0.061, "quench_ps": 13.8, "structure_from_learned_potential": {"lattice_angstrom": [[10.88, 0.0, 0.0], [0.0, 10.88, 0.0], [0.0, 0.0, 32.355]], "sites_fractional": [["Si", 0.015, 0.0318, 0.4224], ["Si", 0.2399, 0.2225, 0.4207], ["Si", 0.9813, 0.4617, 0.4189], ["Si", 0.2613, 0.7799, 0.4242], ["Si", 0.4902, 0.9557, 0.4189], ["Si", 0.7552, 0.2753, 0.4191], ["Si", 0.5158, 0.5288, 0.4286], ["Si", 0.7278, 0.7311, 0.418], ["Si", 0.131, 0.3645, 0.3783], ["Si", 0.381, 0.1136, 0.3803], ["Si", 0.1212, 0.8824, 0.3805], ["Si", 0.3665, 0.6253, 0.3837], ["Si", 0.6125, 0.3839, 0.3803], ["Si", 0.867, 0.1275, 0.3797], ["Si", 0.6244, 0.8626, 0.3733], ["Si", 0.8772, 0.6186, 0.3788], ["Si", 0.9977, 0.2468, 0.3364], ["Si", 0.2501, 0.9995, 0.3367], ["Si", 0.0006, 0.7502, 0.3379], ["Si", 0.2499, 0.5003, 0.3381], ["Si", 0.4983, 0.2487, 0.338], ["Si", 0.7493, 0.9992, 0.3364], ["Si", 0.4905, 0.741, 0.3359], ["Si", 0.7462, 0.4982, 0.3368], ["Si", 0.125, 0.125, 0.2942], ["Si", 0.375, 0.375, 0.2942], ["Si", 0.125, 0.625, 0.2942], ["Si", 0.375, 0.875, 0.2942], ["Si", 0.625, 0.125, 0.2942], ["Si", 0.875, 0.375, 0.2942], ["Si", 0.625, 0.625, 0.2942], ["Si", 0.875, 0.875, 0.2942], ["Si", 0.0, 0.0, 0.2522], ["Si", 0.25, 0.25, 0.2522], ["Si", 0.0, 0.5, 0.2522], ["Si", 0.25, 0.75, 0.2522], ["Si", 0.5, 0.0, 0.2522], ["Si", 0.75, 0.25, 0.2522], ["Si", 0.5, 0.5, 0.2522], ["Si", 0.75, 0.75, 0.2522], ["Si", 0.125, 0.375, 0.2102], ["Si", 0.375, 0.125, 0.2102], ["Si", 0.125, 0.875, 0.2102], ["Si", 0.375, 0.625, 0.2102], ["Si", 0.625, 0.375, 0.2102], ["Si", 0.875, 0.125, 0.2102], ["Si", 0.625, 0.875, 0.2102], ["Si", 0.875, 0.625, 0.2102], ["Si", 0.0, 0.25, 0.1681], ["Si", 0.25, 0.0, 0.1681], ["Si", 0.0, 0.75, 0.1681], ["Si", 0.25, 0.5, 0.1681], ["Si", 0.5, 0.25, 0.1681], ["Si", 0.75, 0.0, 0.1681], ["Si", 0.5, 0.75, 0.1681], ["Si", 0.75, 0.5, 0.1681], ["Si", 0.125, 0.125, 0.1261], ["Si", 0.375, 0.375, 0.1261], ["Si", 0.125, 0.625, 0.1261], ["Si", 0.375, 0.875, 0.1261], ["Si", 0.625, 0.125, 0.1261], ["Si", 0.875, 0.375, 0.1261], ["Si", 0.625, 0.625, 0.1261], ["Si", 0.875, 0.875, 0.1261], ["Si", 0.0018, 0.9962, 0.0855], ["Si", 0.2518, 0.2496, 0.0837], ["Si", 0.9984, 0.5039, 0.082], ["Si", 0.2463, 0.7538, 0.0836], ["Si", 0.5047, 0.9991, 0.0809], ["Si", 0.7527, 0.2476, 0.0829], ["Si", 0.5004, 0.5014, 0.0885], ["Si", 0.7503, 0.7548, 0.0798], ["Si", 0.1251, 0.3744, 0.0418], ["Si", 0.3827, 0.1322, 0.0402], ["Si", 0.1253, 0.8821, 0.0404], ["Si", 0.3747, 0.6192, 0.0473], ["Si", 0.6278, 0.3899, 0.0464], ["Si", 0.8795, 0.113, 0.0423], ["Si", 0.6283, 0.8816, 0.0334], ["Si", 0.8863, 0.6365, 0.036], ["Si", 0.0095, 0.2306, 0.0012], ["Si", 0.2262, 0.0359, 0.0008], ["Si", 0.0063, 0.7789, 0.9892], ["Si", 0.2805, 0.4782, 0.0035], ["Si", 0.4995, 0.2827, 0.0022], ["Si", 0.8012, 0.9792, 0.9889], ["Si", 0.4932, 0.7292, 0.0013], ["Si", 0.7243, 0.533, 0.0016], ["N", 0.1209, 0.791, 0.8165], ["N", 0.4728, 0.501, 0.4807], ["N", 0.9298, 0.2819, 0.961], ["N", 0.7554, 0.2357, 0.7789], ["O", 0.6259, 0.5859, 0.8997], ["N", 0.0272, 0.2607, 0.7478], ["N", 0.4653, 0.7972, 0.7444], ["O", 0.7554, 0.4604, 0.9588], ["Ca", 0.0007, 0.197, 0.8958], ["O", 0.0322, 0.5074, 0.4646], ["Al", 0.5, 0.8134, 0.8006], ["Al", 0.6906, 0.3703, 0.8015], ["O", 0.1353, 0.3735, 0.8964], ["Ca", 0.7559, 0.4799, 0.631], ["Ca", 0.2207, 0.34, 0.7603], ["Ca", 0.5472, 0.1552, 0.4987], ["N", 0.3848, 0.8596, 0.4441], ["O", 0.9629, 0.0031, 0.4711], ["Al", 0.4757, 0.8754, 0.4932], ["Al", 0.3605, 0.8699, 0.5729], ["Al", 0.18, 0.4768, 0.8585], ["N", 0.6511, 0.8472, 0.9106], ["Ca", 0.8612, 0.6253, 0.7132], ["O", 0.3348, 0.4967, 0.7285], ["O", 0.5533, 0.601, 0.5979], ["O", 0.7696, 0.0745, 0.9498], ["O", 0.6749, 0.5834, 0.7483], ["N", 0.2929, 0.0966, 0.8818], ["Al", 0.1996, 0.2115, 0.6549], ["N", 0.4616, 0.8273, 0.6187], ["O", 0.6886, 0.3287, 0.5903], ["Al", 0.6826, 0.1624, 0.5941], ["Al", 0.6111, 0.611, 0.4983], ["Ca", 0.4979, 0.3978, 0.5894], ["Ca", 0.7791, 0.9352, 0.5087], ["Al", 0.0715, 0.9582, 0.8252], ["N", 0.4288, 0.735, 0.9529], ["O", 0.048, 0.5378, 0.8299], ["Ca", 0.0849, 0.0649, 0.7373], ["Ca", 0.9667, 0.7072, 0.4663], ["O", 0.2504, 0.6095, 0.8815], ["O", 0.1192, 0.067, 0.5343], ["O", 0.7271, 0.3114, 0.8982], ["O", 0.5793, 0.099, 0.8912], ["O", 0.7968, 0.8086, 0.4538], ["O", 0.7135, 0.8452, 0.5908], ["Al", 0.5851, 0.7547, 0.5789], ["Al", 0.9228, 0.4401, 0.8444], ["N", 0.8988, 0.8747, 0.9662], ["O", 0.285, 0.4276, 0.8204], ["Al", 0.9222, 0.2076, 0.7887], ["O", 0.267, 0.9781, 0.957], ["O", 0.0432, 0.1533, 0.6658], ["Ca", 0.1456, 0.8218, 0.6225], ["Ca", 0.3139, 0.6417, 0.509], ["Ca", 0.782, 0.3302, 0.5196], ["N", 0.9542, 0.899, 0.636], ["N", 0.3344, 0.1143, 0.6779], ["Ca", 0.429, 0.0172, 0.7446], ["O", 0.5401, 0.6153, 0.6806], ["Al", 0.7622, 0.2852, 0.9536], ["Al", 0.9754, 0.84, 0.9115], ["O", 0.5338, 0.3999, 0.7956], ["N", 0.9881, 0.2762, 0.5166], ["O", 0.4046, 0.9679, 0.5313], ["Al", 0.7042, 0.0063, 0.9055], ["O", 0.6251, 0.644, 0.9852], ["N", 0.5353, 0.7476, 0.5239], ["Ca", 0.2969, 0.14, 0.5567], ["O", 0.9549, 0.0345, 0.7918], ["O", 0.3058, 0.5823, 0.6391], ["N", 0.9277, 0.7795, 0.5405], ["O", 0.886, 0.6899, 0.7814], ["O", 0.8199, 0.1206, 0.6199], ["Ca", 0.0256, 0.4868, 0.9474], ["O", 0.1978, 0.0295, 0.7963], ["Al", 0.3633, 0.3798, 0.4977], ["Al", 0.9139, 0.0518, 0.6575], ["Al", 0.2001, 0.9794, 0.9051], ["O", 0.7714, 0.9832, 0.8563], ["O", 0.3764, 0.3689, 0.9865], ["Al", 0.453, 0.6602, 0.6378], ["O", 0.867, 0.3715, 0.4317], ["O", 0.229, 0.4486, 0.5216], ["O", 0.4473, 0.9615, 0.8173], ["Al", 0.324, 0.0707, 0.8282], ["Ca", 0.0023, 0.1668, 0.5811], ["N", 0.4591, 0.3431, 0.8785], ["N", 0.5914, 0.2527, 0.9625], ["Al", 0.3053, 0.4586, 0.677], ["O", 0.4333, 0.3667, 0.6577], ["Ca", 0.1119, 0.8753, 0.5191], ["N", 0.1248, 0.134, 0.4403], ["O", 0.4305, 0.2887, 0.5362], ["O", 0.5937, 0.2364, 0.7052], ["O", 0.275, 0.8328, 0.8948], ["Ca", 0.2966, 0.6799, 0.7587], ["O", 0.7025, 0.1184, 0.5418], ["O", 0.9035, 0.4915, 0.8951], ["O", 0.8948, 0.7567, 0.8681], ["O", 0.8575, 0.6421, 0.6074], ["O", 0.3843, 0.1937, 0.7962], ["Ca", 0.6832, 0.9285, 0.6551], ["Al", 0.0498, 0.1415, 0.4919], ["Al", 0.5911, 0.7078, 0.9318], ["O", 0.7284, 0.7876, 0.7052], ["O", 0.3198, 0.2769, 0.4595], ["Al", 0.7366, 0.6296, 0.7974], ["Al", 0.2497, 0.7491, 0.8496], ["Al", 0.5714, 0.2557, 0.9055], ["O", 0.1792, 0.7419, 0.4659], ["N", 0.6574, 0.7668, 0.8154], ["Al", 0.9888, 0.6942, 0.8248], ["N", 0.6323, 0.6296, 0.4414], ["Ca", 0.153, 0.4562, 0.6001], ["Al", 0.0649, 0.4224, 0.5111], ["Al", 0.8721, 0.8074, 0.5962], ["O", 0.5714, 0.9787, 0.4638], ["O", 0.277, 0.9795, 0.6042], ["N", 0.0826, 0.7371, 0.9442], ["N", 0.0447, 0.9737, 0.8841], ["O", 0.8234, 0.0611, 0.7039], ["Ca", 0.4682, 0.5519, 0.8582], ["Al", 0.707, 0.1511, 0.7319], ["O", 0.7482, 0.5584, 0.5248], ["Ca", 0.4461, 0.9473, 0.9163], ["O", 0.6951, 0.2391, 0.4628], ["N", 0.1658, 0.3681, 0.6763], ["N", 0.5403, 0.1104, 0.6246], ["Al", 0.2549, 0.6946, 0.9338], ["O", 0.2331, 0.5487, 0.9627], ["O", 0.244, 0.7656, 0.5606], ["O", 0.0026, 0.5101, 0.5526], ["Al", 0.7447, 0.4785, 0.8969], ["O", 0.1885, 0.2503, 0.6014], ["Al", 0.881, 0.6179, 0.5527], ["Al", 0.4073, 0.0073, 0.6362], ["Al", 0.0098, 0.3288, 0.6969], ["Ca", 0.6231, 0.0873, 0.8212], ["Ca", 0.7939, 0.9006, 0.763], ["Al", 0.4807, 0.211, 0.6671], ["Ca", 0.5372, 0.4379, 0.7244], ["Al", 0.5917, 0.7122, 0.7212], ["O", 0.9555, 0.2853, 0.8352], ["Ca", 0.2997, 0.2756, 0.9203], ["O", 0.1297, 0.1453, 0.9843], ["N", 0.7656, 0.4904, 0.8294], ["O", 0.8926, 0.4337, 0.6824], ["O", 0.384, 0.7129, 0.8216], ["Al", 0.7388, 0.8208, 0.8615], ["O", 0.6296, 0.0249, 0.7541], ["Al", 0.4156, 0.3256, 0.8256]]}, "structure_after_r2scan": {"lattice_angstrom": [[10.88, 0.0, 0.0], [0.0, 10.88, 0.0], [0.0, 0.0, 32.355]], "sites_fractional": [["Si", 0.0147, 0.0263, 0.4218], ["Si", 0.2364, 0.2186, 0.4219], ["Si", 0.9787, 0.4598, 0.4187], ["Si", 0.2608, 0.7774, 0.4229], ["Si", 0.4885, 0.9571, 0.4177], ["Si", 0.7533, 0.2735, 0.4186], ["Si", 0.5118, 0.5273, 0.4266], ["Si", 0.7262, 0.7296, 0.4175], ["Si", 0.1294, 0.3621, 0.3792], ["Si", 0.3803, 0.1156, 0.3808], ["Si", 0.1205, 0.8799, 0.3799], ["Si", 0.3639, 0.6242, 0.3828], ["Si", 0.6108, 0.3822, 0.38], ["Si", 0.8665, 0.1249, 0.3802], ["Si", 0.6247, 0.8631, 0.3731], ["Si", 0.877, 0.6179, 0.3788], ["Si", 0.9966, 0.2453, 0.3366], ["Si", 0.25, 0.9998, 0.3367], ["Si", 1.0, 0.7487, 0.3373], ["Si", 0.2476, 0.4978, 0.3378], ["Si", 0.4977, 0.2481, 0.3374], ["Si", 0.7492, 0.9989, 0.3359], ["Si", 0.4903, 0.7408, 0.3356], ["Si", 0.7455, 0.4972, 0.3366], ["Si", 0.125, 0.125, 0.2942], ["Si", 0.375, 0.375, 0.2942], ["Si", 0.125, 0.625, 0.2942], ["Si", 0.375, 0.875, 0.2942], ["Si", 0.625, 0.125, 0.2942], ["Si", 0.875, 0.375, 0.2942], ["Si", 0.625, 0.625, 0.2942], ["Si", 0.875, 0.875, 0.2942], ["Si", 0.0, 0.0, 0.2522], ["Si", 0.25, 0.25, 0.2522], ["Si", 0.0, 0.5, 0.2522], ["Si", 0.25, 0.75, 0.2522], ["Si", 0.5, 0.0, 0.2522], ["Si", 0.75, 0.25, 0.2522], ["Si", 0.5, 0.5, 0.2522], ["Si", 0.75, 0.75, 0.2522], ["Si", 0.125, 0.375, 0.2102], ["Si", 0.375, 0.125, 0.2102], ["Si", 0.125, 0.875, 0.2102], ["Si", 0.375, 0.625, 0.2102], ["Si", 0.625, 0.375, 0.2102], ["Si", 0.875, 0.125, 0.2102], ["Si", 0.625, 0.875, 0.2102], ["Si", 0.875, 0.625, 0.2102], ["Si", 0.0, 0.25, 0.1681], ["Si", 0.25, 0.0, 0.1681], ["Si", 0.0, 0.75, 0.1681], ["Si", 0.25, 0.5, 0.1681], ["Si", 0.5, 0.25, 0.1681], ["Si", 0.75, 0.0, 0.1681], ["Si", 0.5, 0.75, 0.1681], ["Si", 0.75, 0.5, 0.1681], ["Si", 0.125, 0.125, 0.1261], ["Si", 0.375, 0.375, 0.1261], ["Si", 0.125, 0.625, 0.1261], ["Si", 0.375, 0.875, 0.1261], ["Si", 0.625, 0.125, 0.1261], ["Si", 0.875, 0.375, 0.1261], ["Si", 0.625, 0.625, 0.1261], ["Si", 0.875, 0.875, 0.1261], ["Si", 0.0014, 0.9961, 0.0852], ["Si", 0.2514, 0.25, 0.0837], ["Si", 0.9989, 0.5038, 0.082], ["Si", 0.2465, 0.7538, 0.0837], ["Si", 0.5047, 0.9994, 0.081], ["Si", 0.753, 0.2471, 0.0832], ["Si", 0.5004, 0.5014, 0.0887], ["Si", 0.7505, 0.7552, 0.0798], ["Si", 0.1248, 0.3745, 0.0414], ["Si", 0.383, 0.1331, 0.0405], ["Si", 0.126, 0.8816, 0.04], ["Si", 0.3755, 0.6197, 0.0474], ["Si", 0.6271, 0.3878, 0.047], ["Si", 0.8793, 0.1142, 0.0418], ["Si", 0.6286, 0.8824, 0.0328], ["Si", 0.8879, 0.6376, 0.0361], ["Si", 0.0114, 0.2297, 0.0008], ["Si", 0.2277, 0.0358, 0.001], ["Si", 0.0066, 0.7801, 0.9887], ["Si", 0.2818, 0.4786, 0.0039], ["Si", 0.4992, 0.2829, 0.0024], ["Si", 0.8005, 0.98, 0.9884], ["Si", 0.4958, 0.7272, 0.0015], ["Si", 0.7259, 0.531, 0.0037], ["N", 0.1266, 0.7949, 0.8163], ["N", 0.4687, 0.5006, 0.4787], ["N", 0.9321, 0.278, 0.9598], ["N", 0.7589, 0.2332, 0.7789], ["O", 0.6369, 0.5855, 0.901], ["N", 0.0296, 0.2634, 0.7471], ["N", 0.4602, 0.789, 0.7448], ["O", 0.7594, 0.4548, 0.9616], ["Ca", 0.0087, 0.1993, 0.8951], ["O", 0.0303, 0.5062, 0.4644], ["Al", 0.5002, 0.8106, 0.8002], ["Al", 0.6978, 0.373, 0.7991], ["O", 0.1413, 0.3746, 0.8957], ["Ca", 0.7525, 0.4751, 0.6352], ["Ca", 0.2336, 0.3202, 0.7603], ["Ca", 0.5536, 0.1499, 0.5013], ["N", 0.3823, 0.8609, 0.4422], ["O", 0.9615, 0.9938, 0.4704], ["Al", 0.4731, 0.8756, 0.491], ["Al", 0.3609, 0.8769, 0.5715], ["Al", 0.1834, 0.4788, 0.8576], ["N", 0.6538, 0.8481, 0.9094], ["Ca", 0.8644, 0.6526, 0.7089], ["O", 0.3358, 0.4831, 0.7273], ["O", 0.5446, 0.5997, 0.5948], ["O", 0.7683, 0.0757, 0.9484], ["O", 0.6796, 0.5901, 0.7446], ["N", 0.2949, 0.0966, 0.8811], ["Al", 0.2079, 0.1969, 0.653], ["N", 0.4629, 0.8279, 0.6164], ["O", 0.6951, 0.33, 0.5904], ["Al", 0.6958, 0.1646, 0.5948], ["Al", 0.6078, 0.6093, 0.4955], ["Ca", 0.5012, 0.3959, 0.5886], ["Ca", 0.7796, 0.9267, 0.5107], ["Al", 0.0766, 0.9622, 0.8247], ["N", 0.4333, 0.7325, 0.9523], ["O", 0.0509, 0.5427, 0.8303], ["Ca", 0.0775, 0.064, 0.7352], ["Ca", 0.9636, 0.7043, 0.4645], ["O", 0.2528, 0.61, 0.8817], ["O", 0.1031, 0.0555, 0.5378], ["O", 0.7289, 0.31, 0.8997], ["O", 0.5797, 0.101, 0.8895], ["O", 0.791, 0.8022, 0.4555], ["O", 0.7099, 0.8422, 0.5847], ["Al", 0.5798, 0.7515, 0.576], ["Al", 0.9235, 0.4448, 0.8439], ["N", 0.8996, 0.877, 0.9658], ["O", 0.2877, 0.431, 0.8183], ["Al", 0.9253, 0.21, 0.7891], ["O", 0.2704, 0.9797, 0.9569], ["O", 0.0779, 0.0896, 0.6592], ["Ca", 0.1248, 0.8874, 0.6166], ["Ca", 0.3145, 0.6431, 0.5102], ["Ca", 0.7866, 0.3309, 0.5171], ["N", 0.9244, 0.8827, 0.638], ["N", 0.3518, 0.1131, 0.6771], ["Ca", 0.4262, 0.006, 0.7427], ["O", 0.5421, 0.6179, 0.678], ["Al", 0.7632, 0.2676, 0.9544], ["Al", 0.9778, 0.8417, 0.9108], ["O", 0.5399, 0.402, 0.7945], ["N", 0.9938, 0.2725, 0.5143], ["O", 0.4071, 0.972, 0.5291], ["Al", 0.7046, 0.0078, 0.9029], ["O", 0.6287, 0.6428, 0.9856], ["N", 0.5298, 0.7457, 0.5212], ["Ca", 0.287, 0.1454, 0.5506], ["O", 0.9588, 0.0382, 0.7922], ["O", 0.3086, 0.5704, 0.6379], ["N", 0.9299, 0.7694, 0.5404], ["O", 0.8916, 0.7023, 0.7789], ["O", 0.8365, 0.1297, 0.6208], ["Ca", 0.0293, 0.4846, 0.9472], ["O", 0.2006, 0.0365, 0.7945], ["Al", 0.3636, 0.3797, 0.4973], ["Al", 0.9189, 0.0426, 0.6571], ["Al", 0.2027, 0.9798, 0.9051], ["O", 0.7667, 0.9829, 0.853], ["O", 0.3778, 0.3701, 0.9862], ["Al", 0.4494, 0.6589, 0.6359], ["O", 0.8634, 0.3717, 0.432], ["O", 0.2297, 0.4497, 0.5223], ["O", 0.4483, 0.9608, 0.8157], ["Al", 0.3272, 0.0716, 0.8274], ["Ca", 0.0009, 0.1845, 0.5801], ["N", 0.4618, 0.3471, 0.8782], ["N", 0.5885, 0.2493, 0.9622], ["Al", 0.3085, 0.4472, 0.6753], ["O", 0.4398, 0.3614, 0.6567], ["Ca", 0.1078, 0.8684, 0.5155], ["N", 0.1251, 0.1244, 0.4413], ["O", 0.4337, 0.2889, 0.5355], ["O", 0.6163, 0.2514, 0.7013], ["O", 0.2781, 0.8334, 0.8953], ["Ca", 0.302, 0.6579, 0.7623], ["O", 0.716, 0.1189, 0.5426], ["O", 0.9043, 0.4923, 0.8951], ["O", 0.8973, 0.7604, 0.8667], ["O", 0.8404, 0.6312, 0.6047], ["O", 0.3914, 0.1959, 0.7971], ["Ca", 0.6895, 0.9229, 0.6512], ["Al", 0.0449, 0.1311, 0.4922], ["Al", 0.5973, 0.709, 0.9322], ["O", 0.7207, 0.8, 0.7052], ["O", 0.3096, 0.2718, 0.4624], ["Al", 0.7431, 0.633, 0.7935], ["Al", 0.2529, 0.7499, 0.8501], ["Al", 0.5725, 0.2564, 0.9052], ["O", 0.1808, 0.7358, 0.4648], ["N", 0.6591, 0.7663, 0.8137], ["Al", 0.9922, 0.6991, 0.8233], ["N", 0.6276, 0.6279, 0.4389], ["Ca", 0.1551, 0.4594, 0.5997], ["Al", 0.0673, 0.4202, 0.5103], ["Al", 0.8635, 0.7935, 0.5946], ["O", 0.5692, 0.9803, 0.4624], ["O", 0.2931, 0.9986, 0.6012], ["N", 0.0844, 0.7387, 0.944], ["N", 0.0477, 0.9757, 0.8836], ["O", 0.8401, 0.0656, 0.7051], ["Ca", 0.4778, 0.5555, 0.8605], ["Al", 0.7153, 0.1551, 0.7302], ["O", 0.7457, 0.5547, 0.5212], ["Ca", 0.4488, 0.9473, 0.9169], ["O", 0.6928, 0.2381, 0.4625], ["N", 0.1678, 0.3539, 0.6754], ["N", 0.5596, 0.1066, 0.6256], ["Al", 0.2567, 0.6948, 0.9339], ["O", 0.2338, 0.5495, 0.9629], ["O", 0.2395, 0.7791, 0.5601], ["O", 0.9967, 0.4981, 0.5527], ["Al", 0.7503, 0.474, 0.9054], ["O", 0.1922, 0.2508, 0.6005], ["Al", 0.8763, 0.6075, 0.5511], ["Al", 0.4216, 0.0102, 0.6343], ["Al", 0.0183, 0.3577, 0.7018], ["Ca", 0.6176, 0.0936, 0.8186], ["Ca", 0.7905, 0.9082, 0.7642], ["Al", 0.497, 0.21, 0.6669], ["Ca", 0.5412, 0.4419, 0.723], ["Al", 0.5897, 0.7144, 0.7195], ["O", 0.9591, 0.2892, 0.8353], ["Ca", 0.3035, 0.2748, 0.9204], ["O", 0.1316, 0.1449, 0.9841], ["N", 0.777, 0.4949, 0.8229], ["O", 0.9073, 0.4599, 0.6839], ["O", 0.3888, 0.711, 0.8234], ["Al", 0.7397, 0.8199, 0.86], ["O", 0.6268, 0.0323, 0.7499], ["Al", 0.4207, 0.3315, 0.825]]}, "definitions": "The barrier for holes is the channel's valence edge less the insulator's, and that for electrons is the insulator's conduction edge less the channel's. By our own rule, the glass's valence edge passes over one filled level for every 20 anions, which in oxides usually puts it 0.2 to 0.7 eV under the highest, and with nitrogen can put it further. Its conduction edge passes over up to as many empty levels that are spread over fewer than ten atoms.", "run_times": ["r²SCAN and HSE06 on the channel's crystal in our DFT code (8 atoms): 26 s on 16 vCPUs (Intel Xeon).", "melt, quench and vibrations of the glass with PET-MAD, 6 runs (128 atoms): 1,989 to 3,092 s each on 4 vCPUs (AMD EPYC, Intel Xeon).", "r²SCAN relaxation of the glass in our DFT code, 6 runs (128 atoms): 128 to 1,227 s each on 16 vCPUs (AMD EPYC, Intel Xeon).", "levels of the glass in our DFT code, once with HSE06 and twice with dielectric-dependent PBE0, 6 runs (128 atoms): 198 to 693 s each on 16 vCPUs (AMD EPYC, Intel Xeon).", "melt and quench of the insulator on the channel with PET-MAD, 10 runs (240 atoms): 596 to 2,521 s each on 16 vCPUs (AMD EPYC, Intel Xeon).", "r²SCAN relaxation of the stack in our DFT code, 10 runs (240 atoms): 106 to 427 s each on 16 vCPUs (AMD EPYC, Intel Xeon)."]}